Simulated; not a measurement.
{"formula": "LaOCl", "space_group": "P4/nmm", "property": "relaxed structure and ground state", "method": {"name": "r²SCAN+D3", "program": "dft", "in_general": "The crystal is relaxed with density functional theory in a plane-wave PAW code, using r²SCAN+D3, with spin. That is r²SCAN, a meta-GGA functional, with the D3(BJ) correction for dispersion forces. DFT starts from a learned potential's guess (PET-MAD or PET-OMat) where that lies near the starting structure, and from the starting structure too where the guess goes far. A few collinear magnetic orders are tried wherever a moment survives, and the relaxation keeps the starting symmetry unless such an order lowers it. All this is at 0 K, for perfectly ordered crystals, without zero-point energy, spin–orbit coupling or a Hubbard U. D3 adds an attraction between pairs of atoms, whose strength goes by their elements and their numbers of neighbours. It is used with Becke–Johnson damping and without its three-body term. D4 has one, but its pair terms differ too, since they depend on charges and have other fitted numbers. In the binding between layers, chains or molecules, that difference outweighed the triples in about half of 38 crystals that we compared. For some elements the pairs' strength can change abruptly with the number of neighbours, which put steps of up to 75 meV per atom in the energies of their measured crystals as we scaled the cells. Such steps turned up with Cr, Mn, Fe, Co, Ni, Ge, Mo, Tc, Ru, Pd, In, Sn, W, Re, Tl and Pb, though seldom with some of them."}, "values": {"volume_Å3_per_atom": 19.37, "density_g_per_cm3": 5.44, "formation_energy_eV_per_atom": -3.572, "band_gap_eV": 4.52, "least_direct_gap_eV": 4.53, "magnetic_order": "none"}, "structure": {"origin_choice": 2, "cell": {"a": 4.104, "c": 6.898}, "sites": [["La", "2c", 0.25, 0.25, 0.1757], ["O", "2a", 0.75, 0.25, 0], ["Cl", "2c", 0.25, 0.25, 0.631]], "relaxed_in": "r²SCAN+D3", "starting_structure": "a measured one from the Crystallography Open Database", "before_relaxation": {"space_group": "P4/nmm", "origin_choice": 2, "cell": {"a": 4.12, "c": 6.883}, "sites": [["La", "2c", 0.25, 0.25, 0.1756], ["O", "2a", 0.75, 0.25, 0], ["Cl", "2c", 0.25, 0.25, 0.6299]]}}, "measured": ["Measured at 293 K: a = 4.120 Å and c = 6.883 Å (Maslen et al., Acta Crystallographica B, 1996; COD 2101549). The relaxed volume is 0.6% smaller. In the measured cell, the relaxed fractional coordinates put every atom within 0.01 Å of its measured place."], "notes_on_the_results": {"notes": ["Relaxed LaOCl: space group P4/nmm, 6 atoms in the primitive cell, 19.37 Å³ per atom, 5.44 g/cm³", "Neighbours: La has 4 O at 2.38 Å and 5 Cl (1 at 3.14 and 4 at 3.19 Å) [1 more Cl at 3.76 Å]. O has 4 La at 2.38 Å. Cl has 5 La (1 at 3.14 and 4 at 3.19 Å). The shortest La–La distance is 3.78 Å.", "Formation energy: −3.572 eV per atom, from double hcp La (space group P6_3/mmc), O₂ molecules and Cl₂ molecules.", "Magnetism: no moments survive from a start with parallel spins.", "Band gap (r²SCAN+D3): 4.52 eV, indirect, from a point near k = (0.23, 0, 0.5) to Γ. The least direct gap is 4.53 eV, at Γ. Here k is in the reciprocal axes of the conventional cell."]}, "run_times": {"this_calculation": ["r²SCAN+D3 single point, 2 runs (6 atoms): 4 s (72 k-points, spin-polarised) and 5 s (384 k-points) on 4 vCPUs (AMD EPYC).", "r²SCAN+D3 relaxation (6 atoms, 72 k-points, 6 steps): 6 s on 4 vCPUs (AMD EPYC).", "r²SCAN+D3 single point with band energies, 2 runs (6 atoms, 72 k-points): 4 s (bands at 10 k-points) and 5 s (bands at 63 k-points) on 4 vCPUs (AMD EPYC).", "s-dftd3, D3 dispersion energies at several volumes (6 atoms): 1 s on 4 vCPUs (AMD EPYC).", "Together these used 1.7 vCPU-minutes."]}}